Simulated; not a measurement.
{"formula": "La2ZrSe5", "space_group": "Pnma", "property": "Bader charges", "method": {"name": "r²SCAN+rVV10, with Bader's analysis of the density", "program": "our DFT code", "known_error": "In our tests on over 100 crystals, our DFT code's and VASP's mean charges of an element differed by 0.01 e in the median, and by about 0.3 e at most, in perchlorates, where our DFT code's match a calculation with all the electrons."}, "notes": ["Sites are numbered by element in the order of the structure's list, and are given only where an element's atoms differ by 0.05 e or more.", "A Bader charge is not an oxidation state: in a salt it's usually smaller, and in an alloy it also counts how the atoms share the space.", "Our own script averages the atoms' charges, and gives any maximum of the density on a bond between two like atoms of a non-metal or metalloid to those atoms."], "caution": "The crystal's structure or ground state is in some doubt; see the notes after the results.", "values": {"mean_charges_e": {"La": 1.83, "Zr": 2.03, "Se": -1.14}, "charges_of_unlike_sites_e": {"Se1": -1.13, "Se2": -1.19, "Se3": -1.19, "Se4": -1.09}, "mean_basin_volumes_Å3": {"La": 20.9, "Zr": 13.6, "Se": 28.6}}, "structure": {"cell": {"a": 11.999, "b": 8.558, "c": 7.734}, "sites": [["La", "8d", 0.1724, 0.0001, 0.0568], ["Zr", "4c", 0.0099, 0.25, 0.5756], ["Se", "4c", 0.0048, 0.25, 0.9445], ["Se", "4c", 0.1913, 0.25, 0.3572], ["Se", "4c", 0.2908, 0.25, 0.8388], ["Se", "8d", 0.0747, 0.5366, 0.6771]], "relaxed_in": "r²SCAN+rVV10", "starting_structure": "a calculated one from the Materials Project"}, "ground_state": {"method": "r²SCAN+rVV10", "program": "our DFT code", "energy_above_hull_meV_per_atom": 0, "magnetic_order": "none"}, "notes_on_the_results": {"notes": ["The remaining notes are on the crystal's structure and ground state.", "At its size, the gap in r²SCAN+rVV10 is typically 20 to 40% too narrow, by our tests, and can be under half the real one."]}, "run_times": {"this_property": ["Our DFT code, r²SCAN+rVV10 single point with Bader charges (32 atoms, 72 k-points): 47 s on 16 vCPUs (AMD EPYC)."]}}